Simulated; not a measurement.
{"formula": "CaSi(BO3)2", "space_group": "R-3", "property": "point defect", "of": {"defect": "Ho on Ca's site"}, "method": {"name": "HSE06 supercell at one k-point, with the atoms held where r²SCAN left them after a search in PBEsol, and corrected for its size, with the 4f electrons of Ho held in the core, as many as Ho³⁺ has", "program": "VASP 6.6.1, with our DFT code for the band gap and the permittivities, and pydefect 0.10.1 for the correction", "known_error": "This sort of defect wasn't checked systematically, but donors' levels deeper than 0.1 eV were 0.3 eV from measured ones on average, and anion vacancies' 0.5 eV; any level at which the 4f shell of Ho gains or loses an electron is missing, and so is any charge that needs one."}, "notes": ["Charges from +1 to −3 were calculated, in a supercell of 110 atoms whose images lie 10.6 Å apart. There, at one mean-value k-point, away from Γ, VASP relaxed 17 defect structures with PBEsol, and then, with r²SCAN, the best at each charge that the defect held. A relaxation stops, often at its first step in the second functional, once it is predicted to gain under 4 meV more in the first or 8 meV in the second, and that gain is counted. One that runs out of steps may have up to 50 meV left. The size correction (after Kumagai and Oba) uses a static permittivity of 7.3 to 9.0 by axis.", "The 4f electrons of Ho are held in the core, so any band edge, level or trapping that they would bring is left out.", "The remaining notes are on the crystal's structure and ground state.", "The gap in r²SCAN is typically 20 to 30% too narrow, by our tests."], "caution": "Some of these results are doubtful; see the notes after them.", "structure": {"cell": {"a": 4.616, "c": 15.314}, "sites": [["Ca", "3a", 0, 0, 0], ["Si", "3b", 0, 0, 0.5], ["B", "6c", 0, 0, 0.2307], ["O", "18f", 0.0102, 0.4048, 0.9016]], "relaxed_in": "r²SCAN", "starting_structure": "a calculated one from the Open Quantum Materials Database"}, "values": {"host_band_gap_eV": 7.85, "stable_charges": [1, -1, -2, -3], "further_charges_may_be_stable": true, "transition_levels": [{"charges": "+1/-1", "above_valence_band_eV": 6.75, "below_conduction_band_eV": 1.1}, {"charges": "-1/-2", "above_valence_band_eV": 7.3, "below_conduction_band_eV": 0.55}, {"charges": "-2/-3", "above_valence_band_eV": 7.34, "below_conduction_band_eV": 0.51}]}, "ground_state": {"method": "r²SCAN", "program": "our DFT code", "energy_above_hull_meV_per_atom": 68, "magnetic_order": "none"}, "notes_on_the_results": {"notes": ["VASP then ran HSE06 on five of the defect's structures and on the perfect cell, with the atoms held. Those are the states that were stable in r²SCAN or might become so, and the hybrid hasn't tested any other charge. The valence-band top is the perfect cell's highest level, moved by r²SCAN's step from its k-point to the true top, and the gap of 7.9 eV is HSE06's by our DFT code.", "As the Fermi level rises through the gap, the defect's charge goes from +1 to −1, then −2, then −3. (+1/−1) lies 6.75 eV above the valence-band top and 1.10 eV below the conduction-band bottom. It takes more than one electron at once, but there the charge 0 lies 0.02 eV higher, so near that a negative U isn't shown. (−1/−2) lies 7.30 eV above the valence-band top and 0.55 eV below the conduction-band bottom. (−2/−3) lies 7.34 eV above the valence-band top and 0.51 eV below the conduction-band bottom.", "Counting from the valence-band top, the study from r²SCAN's energies, in the same gap, has (+1/0) at 6.69 eV; (0/−1) at 6.78 eV; (−1/−2) at 7.24 eV; (−2/−3) at 7.40 eV.", "At a charge of +1, it has 6 O at 2.32 Å, where Ca had 6 O at 2.38 Å. At a charge of −1, it has 5 O at 2.19 to 2.62 Å and 1 B at 2.46 Å, where Ca had 6 O at 2.38 Å (of which 1 O is now 2.68 Å away), and lies 0.4 Å off the site. At a charge of −2, with one unpaired electron and 63% of the atoms' spin on one B and one Ho, it has 5 O at 2.21 to 2.62 Å and 2 B at 2.46 to 2.62 Å, where Ca had 6 O at 2.38 Å (of which 1 O is now 2.80 Å away), and lies 0.6 Å off the site. At a charge of −3, it has 4 O at 2.22 to 2.63 Å and 2 B at 2.44 to 2.47 Å, where Ca had 6 O at 2.38 Å (of which 2 O are now 2.74 to 2.89 Å away), and lies 0.7 Å off the site.", "This Ho has its usual valence at a charge of +1, so at −1, −2 and −3 the last electrons may be trapped on the host's atoms beside it. Only the nearest neighbours are listed, so longer bonds may be left out.", "The charge −2 is stable by only 0.02 eV, which is within this method's error, so it may not be stable at all. In the study in r²SCAN, the last electron at a charge of −2 and −3 is bound hardly more deeply, if at all, than one that traps itself in the perfect crystal, which gains 1.11 eV with its self-interaction avoided. So it may belong or pass to the host, and those charges may not be stable. HSE06 often makes so wide a gap too narrow, by a few tenths of an eV or, in the widest, by over 2 eV, so levels may lie further from one edge or both than is given, and one just inside the true gap may be missed."]}, "run_times": {"this_property": ["Our DFT code, r²SCAN single point (10 atoms, 100 k-points): 5 s on 4 vCPUs (AMD EPYC).", "Our DFT code, HSE06 single point with band energies (10 atoms, 4×4×4 k-mesh, bands at 2 k-points): 29 s on 16 vCPUs (AMD EPYC).", "Our DFT code, r²SCAN single point with band energies (10 atoms, 200 k-points, bands at 4 k-points): 9 s on 4 vCPUs (AMD EPYC).", "Our DFT code, r²SCAN DFPT Γ-point phonons, permittivity and Born charges with their ground state (10 atoms, 100 k-points, further k-points of its own for the field's response): 13 s on 16 vCPUs (AMD EPYC).", "pydefect, finite-size charge corrections, 22 runs: 2 to 4 s each on 4 vCPUs, summing to 58 s.", "Its runs, timed or not, include those on the perfect crystal, and the semilocal search for the defect's structures."]}}